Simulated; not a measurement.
{"formula": "Sr3CaBi2", "space_group": "Ibam", "property": "a calculation that gave no result", "of": {"calculation": "a fit to the energies of spin orders", "settings": {"transition": "Néel"}}, "method": {"name": "a fit to the energies of spin orders, for the crystal as relaxed in r²SCAN+rVV10", "program": "The DFT code for the ground state"}, "notes": ["The remaining notes are on the crystal's structure and ground state.", "The ground state's band edges weren't searched for again with spin–orbit coupling, so its gap with that may be too wide. The ground state's two gaps alone don't show whether spin–orbit coupling has inverted the bands.", "Without spin–orbit coupling, the gap in r²SCAN+rVV10 of a compound of Pb, Bi or Po can be far wider than the real one, as it is in PbTe and Bi₂Te₃.", "r²SCAN+rVV10 can choose the wrong magnetic order, or give one to a crystal that really has none."], "structure": {"cell": {"a": 7.004, "b": 18.136, "c": 6.989}, "sites": [["Sr", "4a", 0, 0, 0.25], ["Sr", "8j", 0.2461, 0.3233, 0], ["Ca", "4b", 0.5, 0, 0.25], ["Bi", "8j", 0.2452, 0.6332, 0]], "relaxed_in": "r²SCAN+rVV10", "starting_structure": "a calculated one from the Alexandria database"}, "ground_state": {"method": "r²SCAN+rVV10", "program": "dft", "energy_above_hull_meV_per_atom": 66, "magnetic_order": "antiferromagnetic"}, "notes_on_the_results": {"notes": ["The calculation in r²SCAN+rVV10 gave no ordering temperature. The couplings were to be fitted to the energies of collinear orders. 15 runs were made, in cells of up to 24 atoms, of which 9 are left out, for moments that changed their sizes or directions. The k-meshes have 24 to 48 points. That leaves too few to fix the couplings, so there are no values. Spins that turn over or change size with their order don't follow a Heisenberg model."]}, "run_times": {"this_calculation": ["r²SCAN+rVV10 single point, 13 runs (24 atoms, spin-polarised): from 12 s (24 k-points) to 51 s (3×3×3 k-mesh) on 16 vCPUs (AMD EPYC), summing to 4.2 min.", "r²SCAN+rVV10 single point, 4 runs (12 atoms, 48 k-points, spin-polarised): 26 to 45 s each on 4 vCPUs (Intel Xeon), summing to 2.3 min.", "Together these used 76 vCPU-minutes."]}}